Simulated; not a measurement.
{"formula": "Mn3Zn5", "space_group": "Cmmm", "property": "magnetic moments under pressure", "method": {"name": "r²SCAN, from cells of slightly less and more volume with the shape and atoms relaxed, at 0 K", "program": "dft", "known_error": "In our tests of r²SCAN on three strongly magnetic metals, the net moment's fall with pressure was within 12% of the measured one in two of them, but three times too small in YFe₂, and in 29 crystals whose d ln m/d ln V was 1 or more, another meta-GGA found no magnetic order in half, and typically differed by a factor of two in the rest."}, "notes": ["r²SCAN can give V, Cr or Mn moments that are too large, or that the real metal lacks, and may then make it far too soft. In one test, on ten metals in which a third or more of the atoms were of those elements and had at least 1 μB, three bulk moduli were 24 to 43% below the measured ones, and the rest within 18%.", "The remaining notes are on the crystal's structure and ground state.", "r²SCAN can give a metal moments that are too large, or that the real one lacks, and can choose the wrong order.", "r²SCAN's large moments on Mn made several metals' volumes over 5% too large in our tests."], "caution": "The crystal's structure or ground state is in some doubt; see the notes after the results.", "values": {"log_moment_slope_with_log_volume": 0.63, "hydrostatic_bulk_modulus_GPa": 91.3}, "structure": {"cell": {"a": 7.604, "b": 7.902, "c": 3.749}, "sites": [["Mn", "2a", 0, 0, 0], ["Mn", "4j", 0, 0.2543, 0.5], ["Zn", "2b", 0.5, 0, 0], ["Zn", "4e", 0.25, 0.25, 0], ["Zn", "4h", 0.246, 0, 0.5]], "relaxed_in": "r²SCAN", "starting_structure": "a calculated one from the Alexandria database"}, "ground_state": {"method": "r²SCAN", "program": "dft", "energy_above_hull_meV_per_atom": 22, "magnetic_order": "ferrimagnetic", "kind_of_order_is_decided_in_this_method": false}, "notes_on_the_results": {"notes": ["With 2% less and more volume (steps of 0.02 in ln V), and the shape and atoms relaxed, in the same magnetic order, the pressure changes by +1.91 and −1.74 GPa, which is a bulk modulus of 91.3 GPa. Each 1% of volume changes a by 0.28%, b by 0.32% and c by 0.41%.", "The integral of the spin density's size, which is 1.53 μB per atom, changes by −1.29% when squeezed and by +1.24% when stretched, so d ln m/d ln V is 0.63. The net moment changes by −0.042 and +0.039 μB per formula unit.", "The remaining notes are on the crystal's structure and ground state.", "The magnetic order is undecided, since the lowest states are too close to rank with confidence.", "A non-collinear magnetic order, of which none was calculated, is likely to be lower.", "In its magnetic order, a distortion shifts atoms by up to 0.05 Å, which is averaged out in the structure that is given."]}, "run_times": {"this_property": ["r²SCAN relaxation in a fixed cell, 8 runs (8 atoms, 800 k-points, spin-polarised): from 24 s (1 step) to 55 s (5 steps) on 16 vCPUs (AMD EPYC), summing to 4.8 min."]}}